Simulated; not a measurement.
{"formula": "Li2UPuF8", "space_group": "I-4", "property": "orbital make-up of the electronic states", "method": {"name": "r²SCAN+U (U = 1 eV on uranium and 1 eV on Pu), with Löwdin's projections of the states", "program": "dft", "known_error": "We haven't tested it with a U on an f shell, and without a U another choice of orbitals often changes a share by 10 to 60% of itself, and typically moves a centre by 0.1 eV, or by 0.3 for an early metal's d and 0.7 for a metal's p."}, "notes": ["The DFT code projects the states on free atoms' orbitals, made orthogonal by Löwdin's method, and our own script averages over energy, so counts and shares are approximate.", "A shell's centre is the mean energy of the middle 80% of its filled states, over all its element's atoms, and its marks are the means around their 10% and 90% points. Its count includes its share of the bonds, so a formally empty shell has one too.", "What a shell has below the lowest energy that is counted, as in the 2s bands of N, O and F, is left out, so its count can be short.", "Energies are from the valence-band top, and states are counted down to −12 eV. A shell may have gaps between its marks, so its centre is a mean and needn't be a level. Weight in a distant band can pull a mark far out, and the centre too.", "The U lowers the filled states of the shell that it acts on and raises the empty ones, so these figures depend on its size.", "In reality the 5f states of U and Pu are much changed by spin–orbit coupling and by correlation, which are left out, so their figures are only a rough guide.", "The shares of the highest filled and the lowest empty state are means over any states that are degenerate with them. Those within 0.3 eV can differ, since a flatter band nearby can outweigh that state.", "The rest of the states lies in shells that aren't named, such as most elements' outer s, or in no orbital, as between the atoms. Most metals' empty p shells aren't projected on, so their neighbours' counts and shares take in part of that weight.", "The d shells of U and Pu are wide enough to take in part of the neighbours' states, so their weight in the filled states can be too high.", "The remaining notes are on the crystal's structure and ground state.", "The ground state's moments on uranium and plutonium are the spins alone, without the orbital moments that spin–orbit coupling brings. The real moments on uranium and plutonium, and their order, may be quite different, or they may vanish.", "In our tests on UO₂, CeO₂ and CeF₃, the gap in r²SCAN+U was about 1 to 3 eV too narrow (against the measured gaps in Chen and Kaltsoyannis, J. Phys. Chem. C 126, 11426, 2022; Lukens et al., Chemical Science, 2023; and Itoh et al., Journal of Luminescence, 2009).", "r²SCAN+U can choose the wrong magnetic order, or give one to a crystal that really has none."], "caution": "The crystal's structure or ground state is in some doubt; see the notes after the results.", "values": {"filled_shells": {"U 6d": {"electrons_per_atom": 0.9, "centre_eV": -7.63, "lower_mark_eV": -8.2, "upper_mark_eV": -6.6}, "U 5f": {"electrons_per_atom": 3.2, "centre_eV": -0.07, "lower_mark_eV": -3.1, "upper_mark_eV": 0.0}, "Pu 6d": {"electrons_per_atom": 0.9, "centre_eV": -7.64, "lower_mark_eV": -8.2, "upper_mark_eV": -6.7}, "Pu 5f": {"electrons_per_atom": 5.2, "centre_eV": -2.11, "lower_mark_eV": -4.3, "upper_mark_eV": -1.5}, "F 2p": {"electrons_per_atom": 5.6, "centre_eV": -6.9, "lower_mark_eV": -8.0, "upper_mark_eV": -6.1}}, "shares_within_0.3_eV_of_the_valence_band_top_percent": {"U 5f": 96, "F 2p": 3, "U 6d": 1}, "shares_within_0.3_eV_of_the_conduction_band_bottom_percent": {"Pu 5f": 94, "F 2p": 3, "Pu 6d": 1, "the rest": 1}, "shares_of_the_highest_filled_state_percent": {"U 5f": 96, "F 2p": 3, "the rest": 1}, "shares_of_the_lowest_empty_state_percent": {"Pu 5f": 96, "F 2p": 2, "the rest": 1}, "other_spins_edge_below_the_valence_band_top_eV": 1.51, "other_spins_edge_above_the_conduction_band_bottom_eV": 1.62, "top_and_bottom_have_opposite_spins": true}, "structure": {"cell": {"a": 5.289, "c": 11.542}, "sites": [["Li", "2a", 0, 0, 0], ["Li", "2c", 0, 0.5, 0.25], ["U", "2b", 0, 0, 0.5], ["Pu", "2d", 0, 0.5, 0.75], ["F", "8g", 0.1576, 0.229, 0.3301], ["F", "8g", 0.1532, 0.7306, 0.9174]], "relaxed_in": "r²SCAN+U (U = 1 eV on uranium and 1 eV on Pu)", "starting_structure": "a calculated one from the Alexandria database"}, "ground_state": {"method": "r²SCAN+U", "program": "dft", "energy_above_hull_meV_per_atom": 48, "magnetic_order": "ferrimagnetic", "kind_of_order_is_decided_in_this_method": false}, "notes_on_the_results": {"notes": ["The remaining notes are on the crystal's structure and ground state.", "The magnetic order is undecided, since the lowest states are too close to rank with confidence.", "An order of the f orbitals shifts atoms by up to 0.03 Å, which is averaged out in the structure that is given.", "The electrons with a U may settle in several states, and this is the lowest that a search found in this cell."]}, "run_times": {"this_property": ["r²SCAN+U single point with density of states (12 atoms, 180 k-points, 1,440-point k-mesh for the density of states, spin-polarised): 7.1 min on 16 vCPUs (Intel Xeon)."]}}